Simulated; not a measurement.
{"formula": "MnIr", "space_group": "P4/mmm", "property": "dilute substitutional solute", "of": {"solute": "Sc"}, "method": {"name": "r²SCAN supercell, relaxed in a fixed cell and corrected for its strain", "program": "dft", "known_error": "In pure non-magnetic metals, plain r²SCAN missed 22 measured heats of solution by 0.13 eV on average and up to 0.5, 32 changes of volume by 0.6 Å³ and up to 3.8, with transition metals' the worst, and 18 bindings with a vacancy by 0.07 eV and up to 0.2, and all three heats at saturation were 0.3 to 0.7 eV too high; no compound was checked; no magnet was checked in this functional."}, "notes": ["One atom of Sc took the place of one of Mn or Ir in an antiferromagnetic supercell of 64 atoms that repeats every 10.6 Å, and the atoms were relaxed in the fixed cell. Each of two unlike sites was calculated.", "No site between the atoms was calculated. Each relaxation kept its starting symmetry, so a lower form with less would have been missed. Zero-point motion and the entropy of vibrations are left out.", "The values leave out spin–orbit coupling.", "The remaining notes are on the crystal's structure and ground state.", "r²SCAN can give a metal moments that are too large, or that the real one lacks, and can choose the wrong order.", "r²SCAN's large moments on Mn made several metals' volumes over 5% too large in our tests."], "structure": {"cell": {"a": 2.739, "c": 3.613}, "sites": [["Mn", "1a", 0, 0, 0], ["Ir", "1d", 0.5, 0.5, 0.5]], "relaxed_in": "r²SCAN", "starting_structure": "a measured one from the Crystallography Open Database"}, "values": {"replaces": "Mn", "heat_of_solution_from_its_element_eV": -1.26, "chemical_potential_of_the_replaced_atom_for_that_heat_from_its_element_eV": -0.91, "heat_of_solution_at_saturation_eV": 0.95, "change_of_volume_Å3_per_solute_atom": 7.2}, "ground_state": {"method": "r²SCAN", "program": "dft", "energy_above_hull_meV_per_atom": 0, "magnetic_order": "antiferromagnetic"}, "notes_on_the_results": {"notes": ["Its heat of solution on Mn is −1.26 eV, counted from hcp Sc (space group P6_3/mmc, ferromagnetic in r²SCAN, unlike the real metal; the moments lower it by about 40 meV per atom), so dissolving it gives off heat. That is for the growth of the host that favours the solute most, with a chemical potential, counted from the element at 0 K, of −0.91 eV for Mn, in equilibrium with solid MnIr₇ from Alexandria. It would be −0.29 eV on Ir, in the growth that favours each. At saturation the heat on Mn is 0.95 eV, with chemical potentials, counted from the elements at 0 K, of −1.94 eV for Sc and −0.64 eV for Mn, in equilibrium with solid ScIr from the Materials Project. The higher that is, the less dissolves.", "Relaxing moves the nearest atoms: 8 Ir by 0.05 Å outwards on average; 4 Mn by 0.06 Å outwards on average. By the cell's stress and the host's bulk modulus, each atom of Sc would swell the crystal by 7.2 Å³, or 53% of a mean atom's volume. For the fixed cell's strain, 0.03 eV has been taken off its energy there. The Sc has next to no moment."]}, "run_times": {"this_property": ["Choice of a supercell: 3 s on 16 vCPUs (Intel Xeon).", "r²SCAN single point, 3 runs (4 atoms, 3,072 k-points, spin-polarised): 15 to 18 s each on 4 vCPUs (AMD EPYC), summing to 50 s.", "r²SCAN single point, 6 runs (64 atoms, spin-polarised): from 30 s (16 k-points) to 4.6 min (192 k-points) on 16 vCPUs (AMD EPYC), summing to 9.9 min.", "r²SCAN relaxation in a fixed cell, 4 runs (64 atoms, 16 k-points, spin-polarised): from 42 s (4 steps) to 86 s (5 steps) on 16 vCPUs (AMD EPYC), summing to 4.5 min.", "Together these used 3.9 vCPU-hours.", "Its runs, timed or not, include those on the perfect crystal, but not any shared ones behind its elements' energies and its competing phases."]}}